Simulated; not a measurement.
{"formula": "MgNi2Ga3", "space_group": "Cmcm", "property": "orbital make-up of the electronic states", "method": {"name": "r²SCAN, with Löwdin's projections of the states", "program": "our DFT code", "known_error": "In our tests on 61 crystals, our DFT code and VASP agreed within 0.05 eV on a centre and 1 point on a share nine times in ten, but another choice of orbitals often changes a share by 10 to 60% of itself, and typically moves a centre by 0.1 eV, or by 0.3 for an early metal's d and 0.7 for a metal's p."}, "notes": ["Our DFT code projects the states on free atoms' orbitals, made orthogonal by Löwdin's method, and our own script averages over energy, so counts and shares are approximate.", "A shell's centre is the mean energy of the middle 80% of its filled states, over all its element's atoms, and its marks are the means around their 10% and 90% points. Its count includes its share of the bonds, so a formally empty shell has one too.", "Energies are from the Fermi level, and states are counted down to −12 eV, or −17 for Ga 4s and Ga 4p. A shell may have gaps between its marks, so its centre is a mean and needn't be a level. Weight in a distant band can pull a mark far out, and the centre too.", "Densities of states are of both spins, and are converged to about 5%, except beside narrow peaks and in dips. Those at the Fermi level are averaged over about 0.1 eV, so beside a steep edge they take in its tail.", "The rest of the states lies in shells that aren't named, such as most elements' outer s, or in no orbital, as between the atoms. Most metals' empty p shells aren't projected on, so their neighbours' counts and shares take in part of that weight."], "structure": {"cell": {"a": 8.665, "b": 8.105, "c": 5.082}, "sites": [["Mg", "4c", 0, 0.0958, 0.25], ["Ni", "8e", 0.2624, 0, 0], ["Ga", "4c", 0, 0.5025, 0.25], ["Ga", "8g", 0.1803, 0.7646, 0.25]], "relaxed_in": "r²SCAN", "starting_structure": "a calculated one from the Alexandria database"}, "values": {"filled_shells": {"Ni 3d": {"electrons_per_atom": 8.9, "centre_eV": -2.28, "lower_mark_eV": -3.7, "upper_mark_eV": -1.1}, "Ga 4s": {"electrons_per_atom": 1.2, "centre_eV": -6.89, "lower_mark_eV": -10.3, "upper_mark_eV": -2.6}, "Ga 4p": {"electrons_per_atom": 2.4, "centre_eV": -3.95, "lower_mark_eV": -8.5, "upper_mark_eV": -0.7}}, "states_at_the_fermi_level_per_eV_per_atom": 0.4, "mean_states_per_eV_per_atom_in_ranges_from_the_fermi_level": {"−1.5 to 0 eV": 0.62, "−0.3 to 0 eV": 0.39, "0 to 0.3 eV": 0.4, "0 to 1.5 eV": 0.32}, "shares_at_the_fermi_level_percent": {"Ga 4p": 42, "Ni 3d": 39, "Ga 4s": 8, "the rest": 10}, "states_at_the_fermi_level_per_eV_per_atom_of_its_element": {"Ni 3d": 0.47, "Ga 4s": 0.065, "Ga 4p": 0.34}}, "ground_state": {"method": "r²SCAN", "program": "our DFT code", "energy_above_hull_meV_per_atom": 80, "magnetic_order": "none"}, "notes_on_the_results": {"notes": ["Within 1.5 eV of the Fermi level the density of states, per eV and atom and averaged over about 0.1 eV, is highest (1.59) at −1.45 eV. It stays above half of that from −1.73 to −1.27 eV, which reaches beyond those 1.5 eV. Within 1.5 eV of the Fermi level it is lowest (0.22) at +1.45 eV."]}, "run_times": {"this_property": ["Our DFT code, r²SCAN single point with density of states (12 atoms, 252 k-points, 1,573-point k-mesh for the density of states): 23 s on 16 vCPUs (AMD EPYC)."]}}